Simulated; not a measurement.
{"formula": "Bi4Te5Se", "space_group": "C2/m", "property": "dielectric response", "method": {"name": "r²SCAN perturbation theory for the field, and r²SCAN+rVV10 finite displacements for the vibrations, at 0 K", "program": "dft", "known_error": "In our tests against measurements, in r²SCAN, electronic permittivities were typically 5% off (81 crystals)."}, "notes": ["HSE06, or a U, can also open a gap in a crystal that is really a metal, and an insulator's response then doesn't apply to it."], "caution": "The crystal's structure or ground state is in some doubt; see the notes after the results.", "structure": {"cell": {"a": 19.264, "b": 4.36, "c": 8.583, "beta": 103.84}, "sites": [["Bi", "4i", 0.1726, 0, 0.5785], ["Bi", "4i", 0.484, 0, 0.2442], ["Te", "2a", 0, 0, 0], ["Te", "4i", 0.3309, 0, 0.6853], ["Te", "4i", 0.3305, 0, 0.1561], ["Se", "2c", 0, 0, 0.5]], "relaxed_in": "r²SCAN+rVV10", "starting_structure": "a calculated one from the Alexandria database"}, "values": {"static_permittivity": null, "electronic_permittivity": null, "ionic_permittivity": null, "refractive_index": null, "principal_refractive_indices": null, "birefringence": null, "reflectance_below_the_gap": null, "electronic_polarisability_Å3_per_formula_unit": null, "static_permittivity_tensor": null, "electronic_permittivity_tensor": null, "born_charges_e": null, "infrared_active_frequencies_cm-1": null, "permittivity_that_each_adds": null, "other_optical_frequencies_cm-1": null, "highest_polar_longitudinal_frequency_cm-1": null}, "ground_state": {"method": "r²SCAN+rVV10", "program": "dft", "energy_above_hull_meV_per_atom": 99, "magnetic_order": "none"}, "notes_on_the_results": {"notes": ["No permittivity is given. In r²SCAN+rVV10 the crystal has no gap, so it screens a steady field completely.", "The crystal has no gap in r²SCAN+rVV10, and a separate run found one of 0.06 eV in HSE06. Band gap in HSE06, with spin–orbit coupling: none, or under 0.05 eV, against 0.06 eV without it.", "The remaining notes are on the crystal's structure and ground state.", "The ground state's bands, in r²SCAN+rVV10, touch or overlap only slightly, and that functional can close a real gap.", "Spin–orbit coupling takes the ground state's density of states at the Fermi level from 0.04 to 0.17 per eV per atom."]}}